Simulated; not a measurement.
{"formula": "GaAs", "space_group": "F-43m", "property": "sound speeds, the Debye temperature, and rough estimates of the thermal conductivity", "method": {"name": "Christoffel's equation for sound, starting from the crystal as relaxed in r²SCAN+D3", "program": "dft", "run_in": "r²SCAN+D3", "by_quantity": ["Debye temperature, longitudinal speed of sound, transverse speed of sound: r²SCAN+D3, from the elastic constants"], "in_general": "The elastic constants, from strained cells in the ground state's own method, give the speeds and the Debye temperature. Cahill's model gives the conductivity of a glass, and Slack's formula a rough one for the crystal, with no scattering calculated and the anharmonicity guessed from Poisson's ratio. In our test on 51 measured crystals, with r²SCAN's elastic constants, Slack's was typically off by a factor of 2.6, either way. The ground state's own program gives the stresses. Our own scripts fit the elastic constants to them, and apply the published formulas."}, "structure": {"cell": {"a": 5.639}, "sites": [["Ga", "4a", 0, 0, 0], ["As", "4c", 0.25, 0.25, 0.25]], "relaxed_in": "r²SCAN+D3", "starting_structure": "a measured one from the Crystallography Open Database"}, "values": {"longitudinal_sound_speed_of_a_polycrystal_in_km/s": 5.11, "shear_sound_speed_of_a_polycrystal_in_km/s": 3.01, "Debye_mean_of_the_sound_speeds_in_km/s": 3.31, "highest_sound_speed_in_any_direction_in_km/s": 5.43, "lowest_sound_speed_in_any_direction_in_km/s": 2.51, "acoustic_impedance_of_a_polycrystal_in_MRayl": 27.4, "Debye_temperature_from_the_elastic_constants_in_K": 350, "least_lattice_thermal_conductivity_at_300_K_by_Cahill's_model_in_W/(m_K)": 0.72, "lattice_thermal_conductivity_at_300_K_by_Slack's_formula_in_W/(m_K)": 29.0}, "notes_on_the_results": {"notes": ["Sound, from the elastic constants by the DFT code's r²SCAN+D3: in a polycrystal 5.11 km/s lengthwise and 3.01 in shear, from a bulk modulus of 75.2 GPa, a shear modulus of 48.5 GPa and a density of 5.36 g/cm³. Its acoustic impedance is 27.4 MRayl.", "The three waves' speeds in km/s are 4.74, 3.40 and 3.40 along a. Over all directions they range from 2.51 to 5.43.", "Debye temperature: 350 K, from a mean speed of 3.31 km/s, which is over the single crystal's directions and weights the slowest waves most.", "Cahill's model gives 0.72 W/(m K) at 300 K for the conductivity that its lattice would have as a glass, which is roughly the least that it could have.", "Slack's formula gives 29 W/(m K) at 300 K, for 2 atoms in the primitive cell and a Grüneisen parameter of 1.43, which is only guessed from Poisson's ratio, 0.23. No scattering of phonons was calculated."]}, "run_times": {"this_calculation": ["r²SCAN+D3 relaxation in a fixed cell for the elastic constants, 2 runs (2 atoms, 432 k-points, 3 steps): 10 to 24 s each on 4 vCPUs (Intel Xeon)."]}}